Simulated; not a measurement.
{"material": "amorphous SiO₂/largely crystalline HfO₂ with an oxide layer of 75% Na and 25% Ga", "family": "dipole layers between amorphous silica and largely crystalline hafnia", "design": {"dopant": "Ga", "codopant": "Na", "share": 75}, "added_cations_1e14_per_cm2": {"Ga": 1.81, "Na": 5.44}, "method": "Learned potentials made this structure. NEP89 quenched the two films, and PET-MAD relaxed them, and then, with every mass set to 25 u, melted the middle of the stack at 5000 K, held it at 3200 K for 4.5 ps, cooled it to 1400 K in 9 ps and then to 100 K, and relaxed it. r²SCAN at 500 eV (PAW, Γ point, dipole correction) then relaxed it for up to 12 steps, towards 0.12 eV/Å. Atoms tagged 0 stayed where the potentials put them, and those tagged 2 moved as one body. The undoped stacks' and crystalline oxides' values were calculated beforehand in the DFT code, with the same PAW files. A threshold shift is the vacuum step of a blank, which is the same stack with a layer of HfO₂, less this stack's.", "check_against_measurements": "This method missed its check: for six elements, differences between mean shifts were 0.32 V off, where 0.25 was allowed and predicting no change gives 0.44. That supports a large change's direction, and not its size. The other quantities are unchecked. No measured shift was compared for Ga. No measured shift was compared for Na.", "limits": "There is no silicon channel, gate metal or fixed charge, and the layer was put at the interface by hand. The potentials have no explicit long-range electrostatics. PET-MAD's energies favour large dipoles more than r²SCAN's do, so it probably exaggerates differences between layers. The slab's free faces can set its gap. The melt's height is fixed by an assumed volume for each oxide, which the added thickness mostly repeats.", "note": "This is one small glass. Its step scatters from glass to glass by 0.6 to 1.2 V, depending on the layer, so only the mean of many is a prediction. A state's shares are as the DFT code divides it among the atoms, and another division would give other shares.", "zero_of_the_shifts": "The blank only adds HfO₂ to HfO₂, which should shift nothing, yet its vacuum step lies 0.26 ± 0.05 V from that of the stack with no layer, for an unknown cause. So the zero of these shifts is unsure by about that much, and those from the blank were mostly more negative than the measured ones.", "threshold_shift_of_all_cells_V": {"mean": -1.174, "standard_error": 0.081, "cells": 125, "mean_from_the_stack_with_no_layer": -0.91}, "r2SCAN": {"vacuum_step_hafnia_less_silica_eV": -0.763, "slab_gap_eV": 4.177, "highest_filled_state_shares": {"O": 0.94, "Si": 0.0, "Hf": 0.05, "Na": 0.01, "Ga": 0.0}, "lowest_empty_state_shares": {"O": 0.61, "Si": 0.16, "Hf": 0.04, "Na": 0.14, "Ga": 0.05}, "threshold_shift_V": -0.263, "largest_force_left_eV_per_angstrom": 0.175, "dopants": {"Ga": {"effective_coordination_number": 3.94, "oxygen_bond_angstrom": 1.847, "share_of_its_oxygens_on_Si": 0.38, "share_of_its_oxygens_on_Hf": 0.62}, "Na": {"effective_coordination_number": 3.94, "oxygen_bond_angstrom": 2.394, "share_of_its_oxygens_on_Si": 0.55, "share_of_its_oxygens_on_Hf": 0.55}}, "Si_O_Si_bridges": 45, "oxygens_on_one_Si": 7, "O_O_bonds": 0}, "structure_from_the_learned_potentials": {"cell_angstrom": [10.5, 10.5, 28.0], "elements": "O Si O Si O O O O O O Si O Si O O O O Si O Si O O O Si O O Si O O O O Si Si Si O O Si O Si O O O O O O O Si Si Si O Si O Si Si O Si O O O O Si O Si Si O O O O O O Si O O Hf O O O O O O O Hf O O Hf O O Hf Hf Hf Hf O O O O O Hf O O O O O Hf O Hf Hf Hf O Hf O Hf Hf O O O Hf O Hf Hf O O O O Hf O O O O O O Hf O O Hf O O Hf O O Hf Hf O O O Na Na O Ga Na O O O O Na Na O Ga Na", "tags": "10001100010110110101101110011001111100011100111000100111100001000000010011211212221112221112221121211221212112211211211221221222211222112112221111111111111111", "positions_angstrom": [[9.566, 5.31, 10.317], [8.499, 0.38, 6.382], [6.005, 5.307, 7.975], [9.253, 5.872, 6.917], [6.588, 1.678, 12.093], [6.671, 3.667, 10.163], [2.183, 1.842, 8.163], [8.112, 10.235, 7.826], [0.698, 2.908, 6.243], [6.152, 8.95, 9.262], [9.8, 2.844, 7.09], [7.744, 7.345, 10.544], [1.063, 2.181, 9.29], [5.594, 0.103, 7.356], [2.304, 3.924, 12.363], [0.779, 1.284, 10.589], [1.512, 9.627, 7.832], [6.383, 8.243, 10.719], [10.091, 1.973, 8.426], [9.149, 6.747, 9.87], [4.194, 3.988, 9.415], [7.318, 10.379, 5.37], [6.759, 0.903, 9.747], [3.252, 4.015, 10.837], [8.86, 0.408, 11.257], [7.854, 5.862, 6.085], [1.434, 7.113, 6.068], [0.682, 9.621, 11.813], [2.5, 8.493, 9.821], [1.994, 0.681, 5.803], [9.397, 4.352, 7.456], [1.304, 8.399, 10.965], [10.403, 0.543, 11.729], [2.431, 4.757, 13.771], [0.855, 5.324, 14.027], [5.062, 7.456, 11.425], [5.011, 2.874, 6.167], [5.503, 6.865, 5.867], [4.252, 7.87, 5.875], [7.657, 2.171, 14.745], [2.293, 7.759, 12.116], [1.743, 3.523, 9.99], [9.069, 6.907, 8.181], [4.816, 9.271, 5.159], [0.028, 7.672, 10.287], [3.143, 5.703, 10.785], [6.14, 3.205, 11.661], [2.5, 8.381, 8.223], [2.096, 2.129, 6.559], [8.59, 2.023, 6.36], [3.61, 6.764, 11.907], [5.71, 4.23, 5.586], [5.738, 3.947, 8.851], [7.121, 3.693, 14.432], [6.882, 4.047, 12.84], [7.251, 0.486, 11.246], [10.007, 8.277, 17.07], [1.685, 7.072, 7.688], [0.053, 6.23, 5.949], [9.991, 10.393, 6.076], [1.025, 9.971, 6.302], [4.536, 3.338, 11.74], [6.66, 10.376, 8.538], [6.28, 5.552, 6.374], [3.852, 8.416, 7.342], [5.303, 1.534, 5.285], [3.381, 3.003, 6.133], [5.571, 2.79, 7.712], [1.128, 8.597, 5.473], [10.4, 1.284, 13.148], [5.718, 0.02, 5.733], [2.946, 6.941, 5.382], [1.12, 2.746, 18.665], [8.331, 9.47, 17.462], [6.523, 9.336, 21.021], [8.292, 8.011, 18.872], [1.28, 5.394, 19.114], [6.52, 4.089, 21.022], [3.317, 3.12, 17.566], [8.273, 3.763, 22.833], [8.273, 9.014, 22.834], [4.771, 5.203, 21.316], [6.827, 0.564, 17.203], [3.076, 8.431, 17.012], [9.991, 1.601, 18.816], [10.022, 9.337, 21.018], [1.279, 1.32, 22.781], [8.271, 10.452, 21.308], [1.581, 4.295, 17.401], [2.899, 1.55, 18.716], [10.074, 0.89, 15.122], [10.025, 1.362, 20.826], [4.773, 1.32, 22.78], [3.019, 4.09, 21.023], [5.1, 10.483, 15.376], [1.285, 0.181, 19.146], [4.773, 10.45, 21.308], [4.769, 0.497, 19.007], [1.27, 3.76, 22.841], [8.32, 4.73, 14.897], [4.746, 5.563, 19.154], [6.522, 6.613, 20.831], [3.021, 7.866, 22.412], [6.267, 5.89, 17.031], [3.021, 2.614, 22.408], [4.795, 4.516, 16.946], [10.022, 2.616, 22.409], [10.351, 5.375, 16.908], [1.277, 9.461, 17.353], [1.267, 9.014, 22.835], [1.272, 5.201, 21.315], [9.988, 6.758, 18.613], [8.336, 0.167, 19.214], [3.024, 1.367, 20.82], [8.449, 2.734, 18.647], [3.121, 6.992, 18.704], [4.768, 3.761, 22.836], [6.498, 6.935, 18.702], [4.745, 9.658, 17.276], [10.025, 4.086, 21.022], [8.265, 1.324, 22.778], [0.131, 2.839, 15.794], [1.278, 6.573, 22.784], [1.271, 10.453, 21.307], [8.308, 5.579, 19.168], [3.026, 6.616, 20.828], [3.02, 9.341, 21.026], [10.021, 6.612, 20.831], [8.274, 6.572, 22.786], [2.913, 0.402, 17.132], [6.718, 1.732, 18.786], [6.52, 1.363, 20.822], [4.773, 9.01, 22.834], [6.523, 7.864, 22.413], [2.847, 4.031, 15.147], [8.4, 10.15, 15.262], [10.022, 7.869, 22.41], [3.037, 5.711, 17.145], [4.803, 8.172, 18.869], [6.52, 2.615, 22.406], [8.274, 5.202, 21.313], [4.772, 6.57, 22.79], [0.968, 10.029, 15.324], [5.855, 3.233, 17.996], [0.036, 4.067, 11.852], [1.606, 7.945, 14.373], [6.544, 8.52, 17.03], [10.129, 4.544, 15.204], [3.426, 1.737, 15.228], [1.277, 7.939, 18.816], [3.528, 6.025, 13.387], [9.998, 0.425, 17.214], [5.746, 3.939, 15.235], [1.169, 5.565, 9.321], [6.883, 6.99, 15.224], [6.684, 9.525, 11.713], [6.793, 0.626, 15.303], [7.984, 4.372, 17.319]]}, "structure_after_r2SCAN": {"cell_angstrom": [10.5, 10.5, 28.0], "elements": "O Si O Si O O O O O O Si O Si O O O O Si O Si O O O Si O O Si O O O O Si Si Si O O Si O Si O O O O O O O Si Si Si O Si O Si Si O Si O O O O Si O Si Si O O O O O O Si O O Hf O O O O O O O Hf O O Hf O O Hf Hf Hf Hf O O O O O Hf O O O O O Hf O Hf Hf Hf O Hf O Hf Hf O O O Hf O Hf Hf O O O O Hf O O O O O O Hf O O Hf O O Hf O O Hf Hf O O O Na Na O Ga Na O O O O Na Na O Ga Na", "tags": "10001100010110110101101110011001111100011100111000100111100001000000010011211212221112221112221121211221212112211211211221221222211222112112221111111111111111", "positions_angstrom": [[9.664, 5.316, 10.306], [8.499, 0.38, 6.382], [6.005, 5.307, 7.975], [9.253, 5.872, 6.917], [6.783, 1.786, 12.079], [6.746, 3.692, 10.084], [2.183, 1.842, 8.163], [8.112, 10.235, 7.826], [0.698, 2.908, 6.243], [6.221, 8.948, 9.235], [9.8, 2.844, 7.09], [7.868, 7.395, 10.557], [1.085, 2.127, 9.288], [5.594, 0.103, 7.356], [2.468, 3.979, 12.405], [0.925, 0.93, 10.325], [1.512, 9.627, 7.832], [6.507, 8.289, 10.692], [10.091, 1.973, 8.426], [9.238, 6.753, 9.863], [4.203, 3.924, 9.432], [7.318, 10.379, 5.37], [6.761, 0.922, 9.738], [3.35, 4.019, 10.889], [8.947, 0.422, 11.191], [7.854, 5.862, 6.085], [1.434, 7.113, 6.068], [0.687, 9.547, 11.906], [2.551, 8.533, 9.809], [1.994, 0.681, 5.803], [9.397, 4.352, 7.456], [1.376, 8.398, 10.972], [10.516, 0.507, 11.583], [2.623, 5.036, 13.652], [1.165, 5.818, 13.74], [5.186, 7.506, 11.314], [5.011, 2.874, 6.167], [5.503, 6.865, 5.867], [4.252, 7.87, 5.875], [8.095, 2.747, 14.493], [2.441, 7.8, 12.069], [1.749, 3.409, 10.111], [9.069, 6.907, 8.181], [4.816, 9.271, 5.159], [0.123, 7.676, 10.252], [3.234, 5.718, 10.732], [6.313, 3.311, 11.626], [2.5, 8.381, 8.223], [2.096, 2.129, 6.559], [8.59, 2.023, 6.36], [3.762, 6.828, 11.794], [5.71, 4.23, 5.586], [5.738, 3.947, 8.851], [7.528, 4.237, 14.204], [7.123, 4.309, 12.606], [7.342, 0.549, 11.214], [10.79, 8.861, 16.686], [1.685, 7.072, 7.688], [0.053, 6.23, 5.949], [9.991, 10.393, 6.076], [1.025, 9.971, 6.302], [4.703, 3.406, 11.77], [6.66, 10.376, 8.538], [6.28, 5.552, 6.374], [3.852, 8.416, 7.342], [5.303, 1.534, 5.285], [3.381, 3.003, 6.133], [5.571, 2.79, 7.712], [1.128, 8.597, 5.473], [10.67, 1.556, 12.769], [5.718, 0.02, 5.733], [2.946, 6.941, 5.382], [1.862, 3.38, 18.154], [9.114, 10.096, 17.16], [7.341, 10.069, 20.714], [9.129, 8.699, 18.591], [2.096, 6.139, 18.794], [7.339, 4.822, 20.715], [4.154, 3.928, 17.5], [9.092, 4.496, 22.526], [9.091, 9.747, 22.527], [5.589, 5.936, 21.009], [7.542, 1.168, 16.894], [3.85, 9.119, 16.763], [10.785, 2.228, 18.484], [10.84, 10.07, 20.71], [2.098, 2.054, 22.474], [9.09, 11.185, 21.0], [2.404, 4.998, 17.054], [3.689, 2.25, 18.413], [10.7, 1.382, 14.788], [10.843, 2.095, 20.519], [5.592, 2.054, 22.473], [3.837, 4.823, 20.716], [5.787, 10.939, 15.063], [2.083, 0.88, 18.838], [5.591, 11.184, 21.001], [5.558, 1.192, 18.723], [2.088, 4.494, 22.534], [8.746, 5.307, 14.521], [5.558, 6.278, 18.847], [7.34, 7.346, 20.524], [3.84, 8.6, 22.105], [7.162, 6.566, 16.775], [3.84, 3.347, 22.101], [5.639, 5.264, 16.895], [10.84, 3.349, 22.102], [11.025, 5.897, 16.609], [2.069, 10.15, 17.03], [2.086, 9.747, 22.528], [2.09, 5.934, 21.008], [10.781, 7.406, 18.297], [9.129, 0.828, 18.902], [3.843, 2.1, 20.513], [9.26, 3.361, 18.329], [3.868, 7.703, 18.39], [5.586, 4.494, 22.529], [7.31, 7.666, 18.413], [5.517, 10.321, 17.027], [10.843, 4.819, 20.715], [9.083, 2.057, 22.471], [0.368, 3.291, 15.25], [2.096, 7.306, 22.477], [2.089, 11.186, 21.0], [9.124, 6.273, 18.888], [3.845, 7.35, 20.521], [3.839, 10.074, 20.719], [10.84, 7.346, 20.524], [9.092, 7.306, 22.479], [3.711, 1.111, 16.825], [7.532, 2.352, 18.477], [7.338, 2.096, 20.515], [5.591, 9.743, 22.527], [7.341, 8.598, 22.106], [2.912, 4.395, 15.096], [9.054, 10.661, 14.962], [10.84, 8.602, 22.103], [3.856, 6.428, 16.797], [5.576, 8.863, 18.599], [7.338, 3.348, 22.099], [9.092, 5.936, 21.006], [5.59, 7.303, 22.483], [1.761, 10.684, 14.995], [6.729, 3.917, 17.796], [0.085, 4.036, 11.901], [1.536, 8.416, 14.182], [7.321, 9.153, 16.792], [10.526, 5.056, 14.978], [3.946, 2.043, 14.709], [2.03, 8.663, 18.501], [3.846, 6.094, 13.243], [10.754, 0.997, 16.897], [6.21, 4.598, 15.054], [1.261, 5.496, 9.342], [7.622, 7.676, 14.922], [6.794, 9.579, 11.684], [7.438, 1.138, 14.998], [8.743, 5.022, 17.125]]}, "run_times": ["melt and quench of 2 cells with the learned potential PET-MAD, 64 runs (158 atoms): 2,685 to 6,241 s each on 4 vCPUs (AMD EPYC, Intel Xeon).", "r²SCAN relaxation, 125 runs (158 atoms): 138 to 780 s each on 16 vCPUs (AMD EPYC, Intel Xeon).", "HSE06 single point, 4 runs (158 atoms): 514 to 1,085 s each on 16 vCPUs (AMD EPYC, Intel Xeon)."]}